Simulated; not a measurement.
{"formula": "Ba4B11O20F", "space_group": "Cmc2_1", "property": "an insulator's quasiparticle gap, as photoemission measures it", "method": {"name": "G₀W₀, starting from the crystal as relaxed in r²SCAN", "program": "dft", "settings": {"start": "PBE"}, "as_run": ["G₀W₀ from PBE, by the DFT code, on the structure that r²SCAN relaxed in the DFT code, with the screening's full dependence on frequency and without spin–orbit coupling or phonons."], "by_quantity": ["band gap, least direct gap: G₀W₀ from PBE"], "in_general": "One step of many-body perturbation theory corrects a starting functional's band edges for screened exchange and correlation. Excitons, phonons and spin–orbit coupling, which usually lower absorption edges, are left out. Started from r²SCAN it averaged 0.1 eV above 24 simple solids' measured gaps, and started from HSE06 0.3, scattering by 0.2. From r²SCAN, shallow filled d levels left gaps too narrow, by 1.4 eV in CuCl and 0.5 in ZnO, probably partly because our basis is incomplete. The DFT code calculates the quasiparticle levels. Our own scripts extrapolate them in plane waves and k-points, interpolate the corrections onto the crystal's denser bands, and for heavy atoms may estimate spin–orbit coupling from its effect in r²SCAN.", "caveats": ["One step of GW depends on its start. From PBE it usually leaves gaps too narrow, most with shallow filled d levels, or where it more than doubles PBE's gap."]}, "notes": ["G₀W₀ from PBE, by the DFT code, on the structure that r²SCAN relaxed in the DFT code, with the screening's full dependence on frequency and without spin–orbit coupling or phonons."], "caution": "Some of these results are doubtful; see the notes after them.", "values": {"band_gap_by_G₀W₀_from_PBE_in_eV": 7.78, "least_direct_gap_by_G₀W₀_from_PBE_in_eV": 7.78, "excess_of_the_least_direct_gap_over_the_band_gap_by_G₀W₀_from_PBE_in_eV": 0}, "structure": {"cell": {"a": 18.841, "b": 10.727, "c": 8.648}, "sites": [["Ba", "4a", 0, 0.0845, 0], ["Ba", "4a", 0, 0.3283, 0.3689], ["Ba", "8b", 0.1728, 0.2519, 0.7037], ["B", "4a", 0, 0.3279, 0.7795], ["B", "8b", 0.0652, 0.4167, 0.0112], ["B", "8b", 0.148, 0.2536, 0.1033], ["B", "8b", 0.1627, 0.0993, 0.3143], ["B", "8b", 0.1798, 0.032, 0.0493], ["B", "8b", 0.19, 0.4671, 0.0295], ["O", "4a", 0, 0.2421, 0.6663], ["O", "4a", 0, 0.4761, 0.0544], ["O", "8b", 0.063, 0.369, 0.8481], ["O", "8b", 0.08, 0.3129, 0.1144], ["O", "8b", 0.1224, 0.4878, 0.5188], ["O", "8b", 0.1425, 0.1435, 0.0029], ["O", "8b", 0.1535, 0.0794, 0.4688], ["O", "8b", 0.1652, 0.0014, 0.214], ["O", "8b", 0.1713, 0.2185, 0.262], ["O", "8b", 0.203, 0.3409, 0.0395], ["O", "8b", 0.2434, 0.4471, 0.5291], ["F", "4a", 0, 0.0888, 0.2957]], "relaxed_in": "r²SCAN", "starting_structure": "a measured one from the Crystallography Open Database"}, "notes_on_the_results": {"notes": ["Band gap by G₀W₀: 7.78 eV, direct, at Γ. Other k-points, in another valley or along a flat band, lie so near an edge in energy that whether the gap is direct is too close to tell. Taken at face value, the valence band is about as high at the zone-boundary point k = (1, 0, 0) as at Γ. Here k is in the reciprocal axes of the conventional cell.", "In PBE, G₀W₀'s two edge states lie 5.10 eV apart. With bare exact exchange in place of PBE's exchange and correlation they would lie 15.0 eV apart, so screening takes back 7.2 eV. The quasiparticles' weights Z are 0.78 at the top and 0.87 at the bottom.", "Convergence: 9 k-points, with the screening and the empty bands cut off at 100 eV, give an unconverged 7.15 eV. Extrapolating the mesh, from 4 and 9 points, changes that by −0.01 eV. Extrapolating the basis, by runs with harder PAW files and cutoffs of up to 260 eV on a coarser mesh, and by a remainder that is fitted to higher cutoffs in small cells, changes it by +0.63 eV. The numerical error is about ±0.10 eV, mostly from the basis.", "Spin–orbit coupling changes r²SCAN's gap by under 0.02 eV."], "on_the_method": {"caveats": ["The numerical error is about ±0.10 eV, mostly from the basis."], "uncertainty_of_the_calculation": {"band gap": "0.1 eV"}}}, "run_times": {"this_calculation": ["G₀W₀@PBE quasiparticle energies with their ground state, 2 runs (72 atoms): 8.6 min (1 k-point, 2,335 bands, 105 eV screening cutoff) and 17 min (4 k-points, 2,185 bands, 100 eV screening cutoff) on 16 vCPUs (AMD EPYC).", "G₀W₀@PBE quasiparticle energies with their ground state, 3 runs (72 atoms): from 12 min (1 k-point, 4,406 bands, 165 eV screening cutoff) to 54 min (1 k-point, 8,520 bands, 260 eV screening cutoff) on 60 vCPUs, summing to 1.7 h.", "G₀W₀@PBE quasiparticle energies with their ground state (72 atoms, 1 k-point, 2,185 bands, 100 eV screening cutoff): 20 min on 4 vCPUs (Intel Xeon).", "r²SCAN single point with band energies, 2 runs (72 atoms, 16 k-points): 30 s (bands at 3 k-points) and 37 s (bands at 2 k-points) on 16 vCPUs (Intel Xeon).", "r²SCAN+SOC single point with band energies (72 atoms, 16 k-points, with a search for the band edges over many further k-points): 2.9 min on 16 vCPUs (AMD EPYC).", "Together these used 112 vCPU-hours."]}}